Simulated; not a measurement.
{"formula": "Rb2BaHg2Se4", "space_group": "C2/m", "property": "orbital make-up of the electronic states", "method": {"name": "r²SCAN+rVV10, with Löwdin's projections of the states", "program": "our DFT code", "known_error": "In our tests on 61 crystals, our DFT code and VASP agreed within 0.05 eV on a centre and 1 point on a share nine times in ten, but another choice of orbitals often changes a share by 10 to 60% of itself, and typically moves a centre by 0.1 eV, or by 0.3 for an early metal's d and 0.7 for a metal's p."}, "notes": ["Our DFT code projects the states on free atoms' orbitals, made orthogonal by Löwdin's method, and our own script averages over energy, so counts and shares are approximate.", "A shell's centre is the mean energy of the middle 80% of its filled states, over all its element's atoms, and its marks are the means around their 10% and 90% points. Its count includes its share of the bonds, so a formally empty shell has one too.", "Energies are from the valence-band top, and states are counted down to −17 eV. A shell may have gaps between its marks, so its centre is a mean and needn't be a level. Weight in a distant band can pull a mark far out, and the centre too.", "The shares of the highest filled and the lowest empty state are means over any states that are degenerate with them. Those within 0.3 eV can differ, since a flatter band nearby can outweigh that state.", "The empty d shell of Ba is projected on for the shares, and not for the counts.", "The d shell of Ba is wide enough to take in part of the neighbours' states, so its weight in the filled states can be too high.", "These states are calculated without spin–orbit coupling, which would split Ba 5p, Hg 5d, Rb 4p and Se 4p.", "The remaining notes are on the crystal's structure and ground state.", "Without spin–orbit coupling, a narrow gap in r²SCAN+rVV10 of a compound of Sb, Te, Hg or Tl can be too wide as well as too narrow."], "caution": "Some of these results are doubtful; see the notes after them.", "values": {"filled_shells": {"Rb 4p": {"electrons_per_atom": 6.0, "centre_eV": -10.68, "lower_mark_eV": -10.9, "upper_mark_eV": -10.6}, "Ba 5p": {"electrons_per_atom": 6.0, "centre_eV": -12.17, "lower_mark_eV": -12.9, "upper_mark_eV": -11.1}, "Hg 5d": {"electrons_per_atom": 10.0, "centre_eV": -6.49, "lower_mark_eV": -6.8, "upper_mark_eV": -5.8}, "Se 4p": {"electrons_per_atom": 5.1, "centre_eV": -1.45, "lower_mark_eV": -4.3, "upper_mark_eV": -0.4}}, "shares_within_0.3_eV_of_the_valence_band_top_percent": {"Se 4p": 91, "Hg 5d": 3, "Ba 5d": 2, "the rest": 5}, "shares_within_0.3_eV_of_the_conduction_band_bottom_percent": {"Se 4p": 31, "Ba 5d": 4, "Hg 5d": 1, "the rest": 65}, "shares_of_the_highest_filled_state_percent": {"Se 4p": 94, "Hg 5d": 1, "the rest": 5}, "shares_of_the_lowest_empty_state_percent": {"Se 4p": 25, "Ba 5d": 4, "the rest": 71}}, "structure": {"cell": {"a": 17.005, "b": 4.46, "c": 8.26, "beta": 110.19}, "sites": [["Rb", "4i", 0.1278, 0, 0.5555], ["Ba", "2a", 0, 0, 0], ["Hg", "4i", 0.3329, 0, 0.0162], ["Se", "4i", 0.2109, 0, 0.189], ["Se", "4i", 0.4767, 0, 0.2623]], "relaxed_in": "r²SCAN+rVV10", "starting_structure": "a calculated one from the Alexandria database"}, "ground_state": {"method": "r²SCAN+rVV10", "program": "our DFT code", "energy_above_hull_meV_per_atom": 15, "magnetic_order": "none"}, "notes_on_the_results": {"notes": ["The highest energy at which Rb 4p holds most of the states is −10.46 eV, and the next band begins 3.60 eV above that. The highest energy at which Ba 5p holds most of the states is −11.81 eV, with no empty range between that and the next filled states.", "The rest of the states lies in shells that aren't named, such as most elements' outer s, or in no orbital, as between the atoms. At the conduction-band bottom it is so large that the named shells are a poor description. Most metals' empty p shells aren't projected on, so their neighbours' counts and shares take in part of that weight."]}, "run_times": {"this_property": ["Our DFT code, r²SCAN+rVV10 single point with density of states, 2 runs (9 atoms, 144 k-points, 1,183-point k-mesh for the density of states): 22 to 65 s each on 16 vCPUs.", "Of these, the runs added for the analysis of the shells (methods run: r²SCAN+rVV10) used 17 vCPU-minutes.", "Of these, the runs added for the analysis of the band edges (methods run: r²SCAN+rVV10) used 5.9 vCPU-minutes.", "A calculation may also rest on runs that weren't added for it."]}}